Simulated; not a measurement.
{"series": "Loss of hmds from Se(hmds)Z as a radical, in the gas", "what_changes": "the ligand Z, which stays", "about": "These values are gathered from the members' own records, and the series may have further members that aren't given here. A pair of members is compared in the methods that have both. The methods disagree on it if two put it in opposite orders, each by more than any stated margin, and it's otherwise too close to tell if one is within that margin. Signs are counted likewise. A percentage is null where the mean size is within the margin. Agreement between methods doesn't show that they're right.", "quantities": [{"quantity": "the reaction's enthalpy at 298 K, in kJ/mol", "methods_and_checks": ["Single points, in Gaussian bases, on PBE0-D3(BJ) structures, with shared vibrational and spin–orbit terms. CCSD(T) is in a triple-zeta basis, with MP2's correction to quadruple zeta. A member may never have been made. The check that follows covers only the members that are marked as within it. On 36 measured main-group bond enthalpies (nearly all to H, halogens or alkyls, and none of them to Ga or In), ωB97M-V is off by a mean of 10 kJ/mol (3.1%), and passes the marks that were set beforehand."], "members": [{"member": "SeH(hmds) (Z = H)", "ωB97M-V": 248.9, "PBE0-D3(BJ)": 247.3, "r²SCAN-D4": 230.6, "ωB97M(2)": 261.6, "CCSD(T)": 256.2}, {"member": "SeMe(hmds) (Z = Me)", "ωB97M-V": 257.4, "PBE0-D3(BJ)": 254.0, "r²SCAN-D4": 237.4, "ωB97M(2)": 271.0, "CCSD(T)": 266.6}, {"member": "SeCl(hmds) (Z = Cl)", "ωB97M-V": 276.1, "PBE0-D3(BJ)": 275.3, "r²SCAN-D4": 260.9, "ωB97M(2)": 289.9, "CCSD(T)": 284.2}, {"member": "Se(hmds)2 (Z = hmds, bis(trimethylsilyl)amido)", "ωB97M-V": 236.2, "PBE0-D3(BJ)": 230.8, "r²SCAN-D4": 209.1, "ωB97M(2)": 242.8}], "agreement": {"margin": 4.0, "all methods": {"on_each_member's_sign": {"agree": 4, "disagree": 0}, "on_each_pair's_order": {"agree": 6, "disagree": 0}}, "PBE0-D3(BJ) against ωB97M-V": {"on_each_member's_sign": {"agree": 4, "disagree": 0}, "on_each_pair's_order": {"agree": 6, "disagree": 0}, "mean_difference": -2.8, "mean_absolute_difference_as_percent_of_the_mean_size": 1.1, "mean_absolute_difference_in_changes_between_members_as_percent_of_their_mean_size": 12.2}, "r²SCAN-D4 against ωB97M-V": {"on_each_member's_sign": {"agree": 4, "disagree": 0}, "on_each_pair's_order": {"agree": 6, "disagree": 0}, "mean_difference": -20.2, "mean_absolute_difference_as_percent_of_the_mean_size": 7.9, "mean_absolute_difference_in_changes_between_members_as_percent_of_their_mean_size": 29.2}, "ωB97M(2) against ωB97M-V": {"on_each_member's_sign": {"agree": 4, "disagree": 0}, "on_each_pair's_order": {"agree": 6, "disagree": 0}, "mean_difference": 11.7, "mean_absolute_difference_as_percent_of_the_mean_size": 4.6, "mean_absolute_difference_in_changes_between_members_as_percent_of_their_mean_size": 17.6}, "CCSD(T) against ωB97M-V": {"on_each_member's_sign": {"agree": 3, "disagree": 0}, "on_each_pair's_order": {"agree": 3, "disagree": 0}, "mean_difference": 8.2, "mean_absolute_difference_as_percent_of_the_mean_size": 3.1, "mean_absolute_difference_in_changes_between_members_as_percent_of_their_mean_size": 7.0}}}, {"quantity": "the length of the bond that breaks, in Å", "methods_and_checks": ["Relaxed in PBE0-D3(BJ), in the DFT code. On 33 measured gas-phase bond lengths, PBE0-D3(BJ) is off by a mean of 0.009 Å (0.5%), and passes the marks that were set beforehand."], "members": [{"member": "SeH(hmds) (Z = H)", "PBE0-D3(BJ)": 1.861}, {"member": "SeMe(hmds) (Z = Me)", "PBE0-D3(BJ)": 1.864}, {"member": "SeCl(hmds) (Z = Cl)", "PBE0-D3(BJ)": 1.803}, {"member": "Se(hmds)2 (Z = hmds, bis(trimethylsilyl)amido)", "PBE0-D3(BJ)": 1.857}]}]}